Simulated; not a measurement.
{"formula": "Cs3Ta2AsS11", "space_group": "P2_1/c", "property": "spin–orbit splittings at the band edges", "method": {"name": "r²SCAN with spin–orbit coupling", "program": "dft", "known_error": "In our tests on 11 semiconductors with no atom heavier than tellurium, r²SCAN's split-off energies were typically 5% under the measured ones (in Carrier and Wei, arXiv:cond-mat/0403409), while its gaps are usually too narrow, and its spin splittings have had only one test against measurement (Sakano et al., arXiv:1205.3005)."}, "notes": ["The bands, and so the gap, were made self-consistent with spin–orbit coupling, with no atom moved.", "The crystal has an inversion, which with time reversal keeps every level twofold, so no band's spins are split.", "Coordinates of k are in the reciprocal axes of the conventional cell.", "The remaining notes are on the crystal's structure and ground state.", "The gap in r²SCAN+rVV10 is typically 20 to 30% too narrow, by our tests."], "values": {"r²SCAN_gap_without_the_coupling_eV": 2.07, "r²SCAN_gap_with_the_coupling_eV": 2.06, "valence_top_at": "zone-boundary point k = (0.5, 0, 0)", "conduction_bottom_at": "near k = (0.42, 0, −0.12)", "valence_spin_splitting_meV": 0, "valence_spin_splitting_coefficient_α_eV_Å": 0, "conduction_spin_splitting_meV": 0, "conduction_spin_splitting_coefficient_α_eV_Å": 0}, "structure": {"cell": {"a": 9.626, "b": 13.636, "c": 16.361, "beta": 116.82}, "sites": [["Cs", "4e", 0.0534, 0.0977, 0.1844], ["Cs", "4e", 0.1857, 0.5773, 0.96], ["Cs", "4e", 0.4382, 0.0423, 0.8103], ["Ta", "4e", 0.0936, 0.1943, 0.9036], ["Ta", "4e", 0.4477, 0.2049, 0.5779], ["As", "4e", 0.2683, 0.7004, 0.1928], ["S", "4e", 0.0242, 0.6351, 0.1254], ["S", "4e", 0.0592, 0.1402, 0.7677], ["S", "4e", 0.1506, 0.0534, 0.005], ["S", "4e", 0.1896, 0.2038, 0.5766], ["S", "4e", 0.1766, 0.6586, 0.6181], ["S", "4e", 0.2968, 0.1752, 0.41], ["S", "4e", 0.2989, 0.7106, 0.3375], ["S", "4e", 0.3419, 0.1106, 0.9951], ["S", "4e", 0.3689, 0.2278, 0.1897], ["S", "4e", 0.4721, 0.5527, 0.8762], ["S", "4e", 0.4858, 0.7375, 0.0492]], "relaxed_in": "r²SCAN+rVV10", "starting_structure": "a calculated one from the Materials Cloud three-dimensional crystals database, as copied in the data set Massive Atomic Diversity"}, "ground_state": {"method": "r²SCAN+rVV10", "program": "dft", "energy_above_hull_meV_per_atom": 0, "magnetic_order": "none"}, "notes_on_the_results": {"notes": ["Without the coupling, neither edge is a threefold level that lies clear of the other bands, so no split-off energy is given."]}, "run_times": {"this_property": ["r²SCAN single point, 2 runs (68 atoms): 14 s (6 k-points) and 25 s (24 k-points) on 16 vCPUs (AMD EPYC).", "r²SCAN single point with band energies, 3 runs (68 atoms, 6 k-points): from 28 s (bands at 14 k-points) to 64 s (bands at 58 k-points) on 16 vCPUs (AMD EPYC), summing to 2.4 min.", "r²SCAN+SOC single point with band energies (68 atoms, 6 k-points, with a search for the band edges over many further k-points): 84 s on 16 vCPUs (AMD EPYC).", "Together these used 71 vCPU-minutes."]}}